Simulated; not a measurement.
{"formula": "Sr3Pd2Zn9", "space_group": "Immm", "property": "optical response and colour of a metal", "method": {"name": "r²SCAN", "program": "dft", "known_error": "In our tests on 21 metals, its reflectance near 633 nm missed the measured one by 4 percentage points in the median, but by 19 to 28 in copper, TiN and AuAl₂, and in an earlier test by 38 in VN."}, "notes": ["The spectrum is that of independent particles, without local fields or spin–orbit coupling. The free electrons' damping isn't calculated, but taken as 0.1 eV. The transitions between bands are smeared by 0.1 eV, and their lifetimes, which would smooth peaks and dips, are left out.", "A reflectance is a flat surface's at normal incidence, and the colour is that of its mirror reflection in daylight. They and ε are means over polarisations. The film is free-standing and has that mean ε, and the sunlight is AM1.5G. The sphere is far smaller than the wavelength, and a value for a range is a mean over photon energy.", "The lowest plasmon is taken as the first energy at which ε₁ rises through zero with an ε₂ under 2, or under 5 if that zero is sharp. The strongest peak of energy loss can lie far higher. Over 8 eV ε₁ often grazes zero, so the plasmon can be many eV wide, and another zero could have counted. Its energy hasn't been tested against measurement."], "values": {"unscreened_plasma_energy_of_free_electrons_eV": 4.42, "least_unscreened_plasma_energy_over_polarisations_eV": 3.7, "polarisation_of_plasmon_and_onset": "along a", "lowest_plasmon_eV": 11.27, "interband_onset_eV": null, "reflectance_percent": {"450 nm": 56, "550 nm": 71, "633 nm": 71, "650 nm": 71}, "permittivity_at_633_nm": {"ε1": -13, "ε2": 14}, "interband_ε2": {"0.5 eV": 95, "0.75 eV": 58, "1 eV": 36, "1.25 eV": 26, "1.5 eV": 22, "2 eV": 13, "3 eV": 7.4, "5 eV": 4.2}, "plasmonic_quality_−ε1/ε2_at_633_nm": 0.96, "colour_CIELAB": {"L*": 87, "a*": -3, "b*": 11, "C*": 11}, "sunlight_absorbed_by_an_opaque_piece_percent": 29, "daylight_through_a_10_nm_film_percent": 34, "width_of_hyperbolic_range_eV": 0.0, "absorption_of_a_small_sphere_in_water_um2_per_um3": {"400 to 700 nm": 26, "700 to 1350 nm": 4.0}, "mean_interband_ε2_from_800_to_2500_nm": 43}, "structure": {"cell": {"a": 4.414, "b": 9.396, "c": 13.275}, "sites": [["Sr", "2a", 0, 0, 0], ["Sr", "4i", 0, 0, 0.3019], ["Pd", "4h", 0, 0.1973, 0.5], ["Zn", "2d", 0.5, 0, 0.5], ["Zn", "8l", 0, 0.2853, 0.1185], ["Zn", "8l", 0, 0.349, 0.3359]], "relaxed_in": "r²SCAN", "starting_structure": "a calculated one from the Alexandria database"}, "ground_state": {"method": "r²SCAN", "program": "dft", "energy_above_hull_meV_per_atom": 50, "magnetic_order": "none"}, "notes_on_the_results": {"notes": ["The free electrons' plasma energy is 4.42 eV (5.2 along a, 3.7 along b and 4.2 along c). The plasmon is given for light polarised along a, where the crystal conducts best. With the transitions between bands, the lowest plasmon lies at 11.27 eV, where that polarisation's ε₁ rises through zero and ε₂, with the free electrons' part, is 0.94.", "For light polarised along a, the ε₂ of the transitions between bands is already over 1 at 0.3 eV, the lowest energy that is looked at, so no onset is given. A clear window, in which it stays under 1 just above the plasmon, is looked for only where the plasmon lies under 5 eV.", "The absorption of a small sphere of it in water has no strong, clear peak between 0.5 and 5 eV, but rises to 104 μm² per μm³ by 5 eV. The sphere's plasmon needs ε₁ near −3.5 and a small ε₂."]}, "run_times": {"this_property": ["r²SCAN single point with independent-particle optics (14 atoms, 288 k-points, 144-point k-mesh for the optics, 195 bands, k·p interpolation between the k-points): 58 s on 16 vCPUs (Intel Xeon)."]}}